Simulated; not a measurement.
{"formula": "C14H14BrNO4", "space_group": "P2_1", "property": "Bader charges", "method": {"name": "r²SCAN+rVV10, with Bader's analysis of the density", "program": "our DFT code", "known_error": "In our tests on over 100 crystals, our DFT code's and VASP's mean charges of an element differed by 0.01 e in the median, and by about 0.3 e at most, in perchlorates, where our DFT code's match a calculation with all the electrons."}, "notes": ["Sites are numbered by element in the order of the structure's list, and are given only where an element's atoms differ by 0.05 e or more.", "A Bader charge is not an oxidation state: in a salt it's usually smaller, and in an alloy it also counts how the atoms share the space.", "Our own script averages the atoms' charges, and gives any maximum of the density on a bond between two like atoms of a non-metal or metalloid to those atoms.", "The remaining notes are on the crystal's structure and ground state.", "In a crystal of molecules, the gap in r²SCAN+rVV10 was typically 35 to 45% narrower than by G₀W₀ in our tests."], "values": {"mean_charges_e": {"C": 0.15, "H": 0.07, "O": -0.84, "N": 0.45, "Br": -0.1}, "charges_of_unlike_sites_e": {"C1": 1.0, "C2": 0.47, "C3": -0.03, "C4": 0.02, "C5": -0.04, "C6": 0.5, "C7": -0.02, "C8": 0.03, "C9": 0.04, "C10": -0.01, "C11": 0.01, "C12": 0.21, "C13": 0.0, "C14": -0.11, "H1": 0.04, "H2": 0.09, "H3": 0.08, "H4": 0.03, "H5": 0.07, "H6": 0.02, "H7": 0.05, "H8": 0.02, "H9": 0.03, "H10": 0.08, "H11": 0.11, "H12": 0.1, "H13": 0.12, "H14": 0.09, "O1": -1.16, "O2": -1.21, "O3": -0.49, "O4": -0.49}, "mean_basin_volumes_Å3": {"C": 9.0, "H": 6.3, "O": 15.7, "N": 6.6, "Br": 39.5}}, "structure": {"cell": {"a": 10.104, "b": 5.307, "c": 12.851, "beta": 101.88}, "sites": [["C", "2a", 0.026, 0, 0.3711], ["C", "2a", 0.0308, 0.666, 0.2374], ["C", "2a", 0.1036, 0.773, 0.3447], ["C", "2a", 0.1167, 0.1077, 0.7655], ["C", "2a", 0.1218, 0.4567, 0.6339], ["C", "2a", 0.1535, 0.9605, 0.1542], ["C", "2a", 0.1598, 0.1037, 0.0642], ["C", "2a", 0.1921, 0.3414, 0.7406], ["C", "2a", 0.2518, 0.828, 0.3437], ["C", "2a", 0.265, 0.942, 0.2386], ["C", "2a", 0.2788, 0.2237, 0.0557], ["C", "2a", 0.3382, 0.5936, 0.3713], ["C", "2a", 0.3857, 0.0585, 0.2281], ["C", "2a", 0.3915, 0.1958, 0.1377], ["H", "2a", 0.0851, 0.4986, 0.2182], ["H", "2a", 0.0698, 0.1224, 0.0021], ["H", "2a", 0.0953, 0.6291, 0.4042], ["H", "2a", 0.1207, 0.9602, 0.707], ["H", "2a", 0.1299, 0.3237, 0.5702], ["H", "2a", 0.1623, 0.0316, 0.8437], ["H", "2a", 0.1692, 0.6331, 0.6181], ["H", "2a", 0.1964, 0.4814, 0.8035], ["H", "2a", 0.2963, 0.2947, 0.7371], ["H", "2a", 0.2841, 0.3378, -0.0132], ["H", "2a", 0.2889, 0.9688, 0.4048], ["H", "2a", 0.2929, 0.4223, 0.333], ["H", "2a", 0.4397, 0.6161, 0.3554], ["H", "2a", 0.4732, 0.0495, 0.2931], ["O", "2a", 0.032, 0.8517, 0.1559], ["O", "2a", 0.0809, 0.2025, 0.3948], ["O", "2a", 0.3654, 0.7161, 0.5506], ["O", "2a", 0.3821, 0.3203, 0.517], ["N", "2a", 0.363, 0.5399, 0.4891], ["Br", "2a", 0.4447, 0.8598, 0.8731]], "relaxed_in": "r²SCAN+rVV10", "starting_structure": "a measured one from the Crystallography Open Database"}, "ground_state": {"method": "r²SCAN+rVV10", "program": "our DFT code", "energy_above_hull_meV_per_atom": 328, "magnetic_order": "none"}, "notes_on_the_results": {"notes": ["The basins leave out 4% of the cell, where the density is under 0.001 electrons per bohr³.", "The remaining notes are on the crystal's structure and ground state.", "Its volume ends 8% smaller than in the measured structure from which it began. The calculation leaves out thermal and zero-point expansion."]}, "run_times": {"this_property": ["Our DFT code, r²SCAN+rVV10 single point with Bader charges (68 atoms, 60 k-points): 49 s on 16 vCPUs (AMD EPYC)."]}}